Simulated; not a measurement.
{"film": "amorphous In–Ga–Zn oxide (In:Ga:Zn = 1:1:2)", "defect": "one H in an oxygen vacancy", "method": "Plane-wave PAW DFT in VASP 6.6.1, with the potentials In_d, Ga_d_GW, Zn, O and H, at 450 eV, in a periodic amorphous cell of about 72 metal atoms, made self-consistent at the one k-point (¼, ¼, ¼). Each run begins with a rough one in PBEsol, which in a charged cell gives a BRMIX warning, as it starts from neutral atoms. Every run is a single point at a structure that r²SCAN relaxed in our DFT code, in a cell that a learned potential had quenched. A defect's structure is a minimum from a search about one site. It needn't be the lowest there, nor its charge the stable one. The cell has one defect for about 100 O, and a uniform background cancels any charge. Its O are matched to the perfect film's by the least movement, which also names any vacant site, and a distance from the defect is from the nearest of that site and its H. r²SCAN and LAK are meta-GGAs, and HSE06 is a screened hybrid. A quadrupole coupling, as NMR sees it, is C_Q = eQV_zz/h, where V_zz is the largest principal value in size of the electric field gradient at the nucleus, with the atoms at rest and no spin. η is that tensor's asymmetry, from 0 to 1, and near 1 the sign of C_Q means little. Q is 2.85783 for ²H, −25.58 for ¹⁷O, 772 for ¹¹⁵In, 107 for ⁷¹Ga and 122 for ⁶⁷Zn, in mb (Pyykkö, Mol. Phys. 116, 1328, 2018), the last good to 8%. The cores are frozen, so their polarisation is left out. The atoms described are any H, any hydroxyl's O, the nearest metal to any H on metal and, where electrons are trapped, the nearby metal or pair of metals whose spheres gain most s electrons in r²SCAN. Beside an H, those must also match the metals that hold the electrons in our DFT code. If that leaves no O or no metal, the most changed one is added, which is that within 4 Å whose 1s level the defect moves most, up or down. In, Ga and Zn count as bonded to O within 2.65, 2.35 and 2.5 Å, and to H within 2.45, 2.2 and 2.25, and H to O within 1.3.", "film's_making": "The film is modelled by 8 cubic, periodic and stoichiometric cells of 162 atoms, with no surface and no hydrogen of their own. A learned potential cooled each from a melt, at 30 K/ps from 1,900 to 700 K, at no pressure. Most compositions were cooled more slowly, but those like this one then tend to crystallise. r²SCAN relaxed the cells to zero pressure, though a cube keeps a shear stress of about 1 GPa, and aged them: it put a vacancy (neutral, and +2) or a proton at each O, or a hydride beside each metal atom, relaxed, undid that and relaxed again, and kept any form that was over 0.04 eV lower with no O–O or metal–metal bond. A wider search can still find lower ones. A sputtered or ALD film isn't made so, and its structure may differ.", "known_errors": "Against PySCF's r²SCAN with all electrons in 11 small molecules, the gradients at In, Ga and Zn were on average 10 to 12% too small with the usual potentials, and 2 to 4% with semicore ones, which free the next s and p shells. With either they were about 4% too small at O, and 3% too large at H. In four cells of amorphous InGaZnO₄, semicore potentials raised In's by 10%, Ga's by 9% and Zn's by 4%. No value here is corrected for that. In five defects' cells with the usual potentials, a cutoff of 600 eV or four k-points moved an element's in r²SCAN by under 1% on average. No larger cell was tried, and no second code has repeated a film.", "lab_check": "Against seven measured couplings of Zn, Ga and O in crystalline oxides and hydroxides, r²SCAN's median miss was 20%, which misses our bar of 15%, LAK's 20% and HSE06's 18%. r²SCAN's were 20 to 26% too small at three Ga, 43% at the one Zn, and up to 17% too large at three O. With semicore potentials, which we tried afterwards, its median miss was 18%. We found none at In or H, or in a film.", "series": "Quadrupole couplings: single H atoms in oxygen vacancies in amorphous In–Ga–Zn oxide (In:Ga:Zn = 1:1:2)", "cell": {"name": "cell 2, site 126", "atoms_with_no_defect": "In18 Ga18 Zn36 O90", "side_Å": 12.79, "film's_density_g/cm³": 5.67}, "charge": "−1", "hydrogen_is": "H on metal", "metals_about_the_vacant_site_in_the_perfect_film": "In3Zn", "atoms_within_4_Å_of_the_defect_or_described_below,_by_their_numbers_in_this_cell,_xyz_in_Å": "the vacant site: 0.14 0.47 -0.39; H 161: 0.00 0.00 0.00; Zn 58: 1.44 -0.22 0.82; In 2: -1.84 -0.06 0.38; O 94: -1.77 2.17 -0.46; In 17: -0.65 2.14 -2.23; O 137: 0.89 0.68 2.49; O 119: -2.20 -1.17 -1.42; O 131: 0.64 -2.59 -1.25; O 102: 1.46 -2.13 1.54; In 3: 0.61 -0.06 -3.36; O 77: 3.18 0.19 0.15; O 80: -1.81 -1.84 1.78; O 144: 1.20 3.25 -1.79; O 132: -2.47 0.98 2.12; O 122: 2.42 0.96 -3.06; In 1: 0.07 -1.74 3.11; Ga 25: 0.89 -3.46 0.34; Zn 64: -2.25 -0.26 -3.14; In 4: -1.29 -3.03 -1.83; Zn 41: -1.49 3.67 0.88; In 0: 3.42 2.11 -1.66; In 15: -0.92 1.64 3.43; O 96: -2.40 1.56 -3.23", "about_this_form": ["Its H is bonded as at charge +1, and metals nearby trap the two further electrons. Except in Ga-rich films with no In, such forms nearly always lie over their site's form at +1 in HSE06, even with the Fermi level at the conduction edge.", "The film doesn't go back once this defect is undone, so its changes include a lasting rearrangement."], "nuclei": [{"nucleus": "²H of atom 161", "is": "an H on metal", "neighbours_(and_how_many_O_each_metal_has)": "Zn at 1.67 Å (3 O), In at 1.88 Å (5 O); nearest O at 2.73 and 2.83 Å", "C_Q_MHz": {"r²SCAN": 0.071, "LAK": 0.073, "HSE06": 0.073}, "η": {"r²SCAN": 0.22, "LAK": 0.23, "HSE06": 0.22}}, {"nucleus": "¹⁷O of atom 96", "is": "the most changed O within 4 Å", "neighbours_(and_how_many_O_each_metal_has)": "Zn at 1.83 Å (3 O), Zn at 1.92 Å (4 O), In at 2.10 Å (4 O)", "from_the_defect_Å": 3.96, "in_the_perfect_film": "Zn at 1.84 Å (4 O), Zn at 2.04 Å (4 O), In at 2.11 Å (5 O), In at 2.12 Å (5 O)", "moved_from_there_Å": 2.13, "in_the_perfect_film_in_r²SCAN": {"C_Q_MHz": 2.16, "η": 0.86}, "C_Q_MHz": {"r²SCAN": 4.14, "LAK": 3.77, "HSE06": 4.34}, "η": {"r²SCAN": 0.23, "LAK": 0.28, "HSE06": 0.21}}, {"nucleus": "⁶⁷Zn of atom 58", "is": "the nearest metal to an H on metal", "neighbours": "O at 1.92, 1.97 and 2.04 Å; H at 1.67 Å; nearest metal In at 3.07 Å", "from_the_defect_Å": 1.67, "in_the_perfect_film": "O at 1.88, 1.89, 1.97 and 2.14 Å; nearest metal In at 3.04 Å", "moved_from_there_Å": 0.17, "in_the_perfect_film_in_r²SCAN": {"C_Q_MHz": 25.0, "η": 0.97}, "C_Q_MHz": {"r²SCAN": -15.5, "LAK": -15.7, "HSE06": -16.4}, "η": {"r²SCAN": 0.2, "LAK": 0.2, "HSE06": 0.2}}, {"nucleus": "¹¹⁵In of atom 3", "is": "a metal with a share of the trapped electrons", "neighbours": "O at 2.07, 2.10 and 2.30 Å; nearest metal In at 2.78 Å", "from_the_defect_Å": 3.05, "in_the_perfect_film": "O at 2.08, 2.10, 2.12, 2.12 and 2.13 Å; nearest metal Zn at 3.04 Å", "moved_from_there_Å": 1.38, "s_electrons_gained_in_r²SCAN": 0.2, "in_the_perfect_film_in_r²SCAN": {"C_Q_MHz": 289, "η": 0.28}, "C_Q_MHz": {"r²SCAN": -459, "LAK": -472, "HSE06": -487}, "η": {"r²SCAN": 0.74, "LAK": 0.69, "HSE06": 0.7}}, {"nucleus": "¹¹⁵In of atom 17", "is": "a metal with a share of the trapped electrons", "neighbours": "O at 2.10, 2.10, 2.19 and 2.21 Å; nearest metal In at 2.78 Å", "from_the_defect_Å": 2.6, "in_the_perfect_film": "O at 2.03, 2.11, 2.11, 2.15 and 2.30 Å; nearest metal In at 3.12 Å", "moved_from_there_Å": 0.5, "s_electrons_gained_in_r²SCAN": 0.05, "in_the_perfect_film_in_r²SCAN": {"C_Q_MHz": -219, "η": 0.68}, "C_Q_MHz": {"r²SCAN": 210, "LAK": 196, "HSE06": 217}, "η": {"r²SCAN": 0.25, "LAK": 0.26, "HSE06": 0.25}}], "other_atoms_within_4_Å": {"columns": "the atom (and its neighbours), its distance from the defect in Å, C_Q in MHz in the perfect film in r²SCAN, the same here in r²SCAN, LAK and HSE06, and η here in r²SCAN", "rows": ["In 2 (5 O and 1 H, was 6 O) 1.88 191 200 200 206 0.78", "O 94 (In2Zn2) 2.55 -2.19 1.74 1.54 1.92 0.60", "O 137 (In3Zn) 2.73 3.91 4.45 4.10 4.69 0.54", "O 119 (In3Zn) 2.87 -1.02 1.23 1.20 1.22 0.54", "O 131 (InGaZn, was In2Ga) 2.94 5.67 4.61 4.33 4.77 0.41", "O 102 (InGaZn2) 3.01 2.02 -1.99 -1.85 -2.15 0.70", "O 77 (InGaZn2) 3.10 2.50 2.92 2.77 3.07 0.81", "O 80 (In2Zn2) 3.13 -2.80 -2.25 -2.16 -2.28 0.68", "O 144 (In3Ga) 3.28 1.63 1.32 1.13 1.42 0.62", "O 132 (In2Zn2) 3.40 -1.71 -1.56 -1.47 1.62 0.96", "O 122 (In3) 3.54 2.70 3.69 3.32 3.99 0.52", "In 1 (6 O) 3.56 -110 126 128 134 0.51", "Ga 25 (4 O) 3.59 12.7 -13.0 -13.1 -13.8 0.61", "Zn 64 (3 O, was 4 O) 3.72 -40.1 42.4 42.7 43.0 0.63", "In 4 (5 O) 3.77 329 256 255 272 0.08", "Zn 41 (4 O) 3.81 19.7 -14.5 -14.7 -15.0 0.71", "In 0 (6 O) 3.88 -288 -279 -278 -299 0.47", "In 15 (6 O) 3.92 -216 166 164 174 0.73"]}, "run_times": ["r²SCAN ground state, with core levels and field gradients, in VASP, 2 runs (162 atoms): 608 to 747 s each on 16 vCPUs (AMD EPYC).", "LAK ground state, with core levels and field gradients, in VASP (162 atoms): 867 s on 16 vCPUs (AMD EPYC).", "HSE06 ground state, with core levels and field gradients, in VASP (162 atoms): 3,636 s on 16 vCPUs (AMD EPYC)."]}